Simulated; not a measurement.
{"formula": "CaAu2GeS4", "space_group": "I222", "property": "dielectric response", "method": {"name": "r²SCAN perturbation theory for the field, and r²SCAN+rVV10 finite displacements for the vibrations, at 0 K", "program": "dft", "known_error": "In our tests against measurements, in r²SCAN, electronic permittivities over 5, in transition metals' compounds, were typically 16% too high (12 crystals), and static ones under 20 in those compounds were 13% off (10, mostly measured at room temperature)."}, "notes": ["In our tests on crystals that have gaps under 1.5 eV and no Pb or Bi, the electronic permittivity was up to 40% off.", "The indices and the reflectance, at normal incidence, hold well below the gap and above the vibrations, and the polarisability is by Clausius and Mossotti's relation. A single permittivity is a mean over directions, and the single index and the reflectance follow from the mean electronic permittivity. The principal indices are listed lowest first, and the birefringence is their spread.", "Tensors have x along a and y in the plane of a and b, and a Born tensor is that of the atom at its site's listed position, with a row for each direction of the field.", "The listed frequencies are harmonic, at Γ and transverse, with each degenerate set given once. Stability away from Γ wasn't calculated.", "The values leave out spin–orbit coupling.", "The remaining notes are on the crystal's structure and ground state.", "The gap in r²SCAN+rVV10 is typically 20 to 30% too narrow, by our tests."], "caution": "Some of these results are doubtful; see the notes after them.", "values": {"static_permittivity": 13.8, "electronic_permittivity": 6.26, "ionic_permittivity": 7.5, "refractive_index": 2.5, "principal_refractive_indices": [2.411, 2.432, 2.657], "birefringence": 0.247, "reflectance_below_the_gap": 0.184, "electronic_polarisability_Å3_per_formula_unit": 28.0, "static_permittivity_tensor": [[13.3, 0, 0], [0, 8.23, 0], [0, 0, 19.7]], "electronic_permittivity_tensor": [[7.06, 0, 0], [0, 5.81, 0], [0, 0, 5.91]], "born_charges_e": [{"site": "Ca", "mean": 2.58, "tensor": [[2.23, 0, 0], [0, 3.32, 0], [0, 0, 2.18]]}, {"site": "Au", "mean": 0.33, "tensor": [[0.45, 0, -0.12], [0, 0.03, 0], [-0.28, 0, 0.51]]}, {"site": "Ge", "mean": 2.69, "tensor": [[3.53, 0, 0], [0, 2.75, 0], [0, 0, 1.78]]}, {"site": "S", "mean": -1.48, "tensor": [[-1.67, 0.34, -0.48], [-0.1, -1.53, 0.1], [-0.18, 0.21, -1.24]]}], "infrared_active_frequencies_cm-1": [34, 46, 65, 76, 88, 90, 152, 185, 211, 215, 268, 316, 326, 335, 361, 370, 381], "permittivity_that_each_adds": [4.2, 1.13, 0.32, 0.04, 0.04, 0.07, 0.01, 0.0, 0.22, 0.13, 0.67, 0.02, 0.18, 0.09, 0.22, 0.08, 0.06], "other_optical_frequencies_cm-1": [73, 224, 319, 337], "highest_polar_longitudinal_frequency_cm-1": 390}, "structure": {"cell": {"a": 6.297, "b": 6.92, "c": 8.454}, "sites": [["Ca", "2a", 0, 0, 0], ["Au", "4h", 0.5, 0.2836, 0], ["Ge", "2d", 0, 0.5, 0], ["S", "8k", 0.1973, 0.3074, 0.1552]], "relaxed_in": "r²SCAN+rVV10", "starting_structure": "a calculated one from the Alexandria database"}, "ground_state": {"method": "r²SCAN+rVV10", "program": "dft", "energy_above_hull_meV_per_atom": 59, "magnetic_order": "none"}, "notes_on_the_results": {"notes": ["Light that passes straight through the layers has indices of 2.411 and 2.657, which differ by 0.247.", "For a field straight across the layers the static permittivity is 19.7. Of the 7.50 that the ions add to the mean permittivity, 4.20 comes from the vibration at 34 cm⁻¹ (kinetic energy 66% Ca and 25% S), 1.13 from that at 46 cm⁻¹ (55% Au, 26% Ca and 18% S) and 0.67 from that at 268 cm⁻¹ (50% Ca and 48% S). The polar vibrations' mean frequency, weighted by what each adds and taken over inverse squares, is 42 cm⁻¹.", "The lowest optical vibration's kinetic energy is 66% Ca and 25% S, and the highest one's 69% S and 30% Ge.", "In this method a strain lowers the structure's energy, so it is mechanically unstable, and these values are for it undistorted."]}, "run_times": {"this_property": ["r²SCAN+rVV10 finite-difference Γ-point phonons with their ground state (8 atoms, 96 k-points): 55 s on 16 vCPUs (Intel Xeon).", "r²SCAN DFPT permittivity and Born charges with their ground state (8 atoms, 96 k-points, further k-points of its own for the field's response): 37 s on 16 vCPUs (Intel Xeon).", "Together these used 25 vCPU-minutes."]}}